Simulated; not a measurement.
{"formula": "Co", "space_group": "P6_3/mmc", "property": "relaxed structure and ground state", "method": {"name": "HSEsol", "program": "dft", "in_general": "The crystal is relaxed with density functional theory in a plane-wave PAW code, using HSEsol, a hybrid of PBEsol with a quarter of exact exchange at short range, with spin. DFT starts from a learned potential's guess (PET-MAD or PET-OMat) where that lies near the starting structure, and from the starting structure too where the guess goes far. A few collinear magnetic orders are tried wherever a moment survives, and the relaxation keeps the starting symmetry unless such an order lowers it. All this is at 0 K, for perfectly ordered crystals, without zero-point energy, spin–orbit coupling, a Hubbard U or long-range dispersion forces. Here r²SCAN relaxes each crystal first and searches its magnetic orders. HSEsol then relaxes it again on a coarser k-mesh, and its energy is corrected to the usual mesh by the change that r²SCAN shows between the two. In HSE06, where we tested it, that leaves an error of about 2 meV per atom in an insulator, and up to 20 in a metal. Where both functionals give a crystal no moments and a gap of over 0.15 eV, and r²SCAN shows that the coarser mesh displaces its structure, that is corrected in the same way.", "caveats": ["In a magnetic alloy or element, HSEsol has several states of the d orbitals, and one of lower symmetry may lie below this one. In our tests in HSE06 one did in four of eight such metals, by 0.04 to 0.21 eV per atom. Opposed spins can themselves lower the symmetry and reach such a state, so the difference between the two orders may be off by as much.", "The hcp Co that was compared keeps the crystal's symmetry. In our tests in HSE06, a state of its d orbitals with lower symmetry lay up to 0.11 eV per atom below that, though still above fcc Co.", "HSEsol keeps HSE06's screening length, which HSE06's authors chose partly by its agreement with 13 solids' measured band gaps."]}, "notes": ["In a magnetic alloy or element, HSEsol has several states of the d orbitals, and one of lower symmetry may lie below this one. In our tests in HSE06 one did in four of eight such metals, by 0.04 to 0.21 eV per atom. Opposed spins can themselves lower the symmetry and reach such a state, so the difference between the two orders may be off by as much.", "HSEsol began from r²SCAN's result, and ran on a coarser k-mesh. Its energy is corrected to the usual mesh by the change that r²SCAN shows between the two, which in a metal leaves it uncertain by 5 to 20 meV per atom.", "The hcp Co that was compared keeps the crystal's symmetry. In our tests in HSE06, a state of its d orbitals with lower symmetry lay up to 0.11 eV per atom below that, though still above fcc Co."], "values": {"volume_Å3_per_atom": 10.48, "density_g_per_cm3": 9.34, "formation_energy_eV_per_atom": 0.181, "band_gap_eV": 0.0, "magnetic_order": "ferromagnetic", "net_spin_moment_μB_per_formula_unit": 1.85, "largest_atomic_spin_moment_μB": 2.04}, "structure": {"cell": {"a": 2.434, "c": 4.085}, "sites": [["Co", "2c", "1/3", "2/3", 0.25]], "relaxed_in": "HSEsol", "starting_structure": "a measured one from the Crystallography Open Database", "before_relaxation": {"space_group": "P6_3/mmc", "cell": {"a": 2.507, "c": 4.07}, "sites": [["Co", "2c", "1/3", "2/3", 0.25]]}}, "measured": ["Measured at an unlisted temperature: a = 2.507 Å and c = 4.070 Å (Taylor and Floyd, Acta Crystallographica, 1950; COD 9010967). The relaxed volume is 5.4% smaller."], "notes_on_the_results": {"notes": ["Relaxed Co: space group P6_3/mmc, 2 atoms in the primitive cell, 10.48 Å³ per atom, 9.34 g/cm³", "Neighbours: Co has 12 Co (6 at 2.43 and 6 at 2.48 Å) [anticuboctahedron].", "Formation energy: 0.181 eV per atom, from ferromagnetic fcc Co (space group Fm-3m; HSEsol puts this form 172 meV per atom lower than hcp Co).", "Magnetism: ferromagnetic, with a net moment of 1.85 μB per formula unit (μ₀M = 2.062 T). The moments within atomic spheres, whose radii are about 0.4 of each atom's shortest bond and so grow with it, are Co 2.04 μB. r²SCAN searched the magnetic orders from nine collinear starts, and its best with opposed spins was then relaxed in HSEsol too. In HSEsol that lies 115 meV per Co above parallel spins, give or take 20 on these k-meshes. In r²SCAN itself, the best order with opposed spins lies 141 meV per Co above parallel spins.", "r²SCAN had relaxed the crystal to 10.62 Å³ per atom.", "Band gap (HSEsol): none, so it is a metal."]}, "run_times": {"this_calculation": ["r²SCAN single point, 14 runs: from 3 s (2 atoms, 486 k-points, spin-polarised) to 14 s (2 atoms, 11,664 k-points, spin-polarised) on 4 vCPUs (Intel Xeon), summing to 83 s.", "r²SCAN single point, 4 runs (spin-polarised): from 5 s (4 atoms, 5,832 k-points) to 18 s (8 atoms, 1,100 k-points, light settings) on 16 vCPUs, summing to 40 s.", "r²SCAN relaxation, 2 runs (spin-polarised): 8 s (2 atoms, 5,200 k-points, 6 steps) and 10 s (4 atoms, 1,125 k-points, 7 steps) on 4 vCPUs (Intel Xeon).", "r²SCAN relaxation, 2 runs (spin-polarised, 6 steps): 11 s (4 atoms, 5,832 k-points) and 22 s (2 atoms, 12,393 k-points) on 16 vCPUs.", "HSEsol single point, 4 runs (spin-polarised): from 1.9 min (2 atoms, 2,560 k-points) to 3.3 min (4 atoms, 1,280 k-points) on 16 vCPUs (AMD EPYC), summing to 10 min.", "HSEsol relaxation, 2 runs (spin-polarised): 13 min (4 atoms, 1,280 k-points, 5 steps) and 23 min (2 atoms, 2,560 k-points, 9 steps) on 16 vCPUs (AMD EPYC).", "Together these used 13 vCPU-hours."]}}